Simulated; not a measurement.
{"formula": "BaPdO(AsO4)", "space_group": "C2/c", "property": "effective masses", "method": {"name": "r²SCAN without spin–orbit coupling or phonons, as the bare bands' conductivity masses, averaged over each edge's carriers at 300 K", "program": "The DFT code and BoltzTraP2 26.3.1", "known_error": "We have no test on magnets or on bands as narrow as its holes', whose masses depend strongly on the functional, and whose real carriers often hop as small polarons."}, "notes": ["A carrier's mass is the harmonic mean over directions.", "The distance to the next band is the least at one k-point, among the states within 0.1 eV of the edge.", "The moments are held in their order, which a real crystal may have lost at 300 K. Another order, even of nearly the same energy, can halve or double a heavy mass.", "Coordinates of k are in the reciprocal axes of the conventional cell.", "The remaining notes are on the crystal's structure and ground state.", "r²SCAN can choose the wrong magnetic order, or give one to a crystal that really has none."], "caution": "Some of these results are doubtful; see the notes after them.", "values": {"electron_mass_mₑ": 0.55, "electron_masses_by_direction_mₑ": {"along c": 0.18, "along b": 31, "normal to the bc plane": 49}, "electron_density_of_states_mass_mₑ": 3.6, "effective_density_of_conduction_states_at_300_K_per_cm3": 1.7e+20, "conduction_bottom_at": "zone-boundary point k = (0.5, 0.5, −0.5)", "distance_to_the_next_conduction_band_of_its_spin_eV": 2.2, "hole_mass_mₑ": 3.4, "hole_masses_by_direction_mₑ": {"at 16° from [10−1]": 2.7, "at 11° from [101]": 3.9, "along b": 4.0}, "hole_density_of_states_mass_mₑ": 5.0, "effective_density_of_valence_states_at_300_K_per_cm3": 2.8e+20, "valence_top_at": "zone-boundary point k = (0.5, 0.5, 0)", "distance_to_the_next_valence_band_of_its_spin_eV": 0.1}, "structure": {"cell": {"a": 7.563, "b": 9.65, "c": 6.957, "beta": 103.92}, "sites": [["Ba", "4e", 0, 0.357, 0.25], ["Pd", "4a", 0, 0, 0], ["As", "4e", 0, 0.7161, 0.25], ["O", "4e", 0, 0.0752, 0.25], ["O", "8f", 0.1215, 0.1802, 0.6257], ["O", "8f", 0.135, 0.3865, 0.9175]], "relaxed_in": "r²SCAN", "starting_structure": "a calculated one from the Alexandria database"}, "ground_state": {"method": "r²SCAN", "program": "dft", "energy_above_hull_meV_per_atom": 76, "magnetic_order": "antiferromagnetic"}, "notes_on_the_results": {"notes": ["HSE06 puts the valence top at zone-boundary point k = (0.5, 0.5, −0.5), so the holes' masses may differ from these.", "The gap of these bands, 0.11 eV, is well under HSE06's, 1.49, but HSE06 can overstate the gaps of such compounds, so either may be the nearer.", "The real crystal may be a metal, without these band edges.", "A check of the slopes at some points suggests that the interpolation makes the electrons about 8% too heavy.", "The remaining notes are on the crystal's structure and ground state.", "In r²SCAN, a gap as narrow as this crystal's is often half the real one, or less."]}, "run_times": {"this_property": ["r²SCAN single point with band energies, 6 runs (16 atoms, 180 k-points, spin-polarised): from 25 s (bands at 1 k-point) to 53 s (bands at 301 k-points) on 16 vCPUs (AMD EPYC), summing to 4.3 min.", "BoltzTraP2, band interpolation and Boltzmann transport (16 atoms, 10 bands, 648 irreducible k-points): 16 s on 4 vCPUs (Intel Xeon).", "Together these used 69 vCPU-minutes."]}}